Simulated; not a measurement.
{"material": "amorphous SiO₂/largely crystalline HfO₂ with an oxide layer of 50% Ca and 50% Po", "family": "dipole layers between amorphous silica and largely crystalline hafnia", "design": {"dopant": "Ca", "codopant": "Po", "share": 50}, "added_cations_1e14_per_cm2": {"Ca": 3.63, "Po": 3.63}, "method": "Learned potentials made this structure. NEP89 quenched the two films, and PET-MAD relaxed them, and then, with every mass set to 25 u, melted the middle of the stack at 5000 K, held it at 3200 K for 4.5 ps, cooled it to 1400 K in 9 ps and then to 100 K, and relaxed it. r²SCAN at 500 eV (PAW, Γ point, dipole correction) then relaxed it for up to 12 steps, towards 0.12 eV/Å. Atoms tagged 0 stayed where the potentials put them, and those tagged 2 moved as one body. The undoped stacks' and crystalline oxides' values were calculated beforehand in the DFT code, with the same PAW files. A threshold shift is the vacuum step of a blank, which is the same stack with a layer of HfO₂, less this stack's.", "check_against_measurements": "This method missed its check: for six elements, differences between mean shifts were 0.32 V off, where 0.25 was allowed and predicting no change gives 0.44. That supports a large change's direction, and not its size. The other quantities are unchecked. No measured shift was compared for Ca. No measured shift was compared for Po.", "limits": "There is no silicon channel, gate metal or fixed charge, and the layer was put at the interface by hand. The potentials have no explicit long-range electrostatics. PET-MAD's energies favour large dipoles more than r²SCAN's do, so it probably exaggerates differences between layers. The slab's free faces can set its gap. The melt's height is fixed by an assumed volume for each oxide, which the added thickness mostly repeats.", "note": "This is one small glass. Its step scatters from glass to glass by 0.6 to 1.2 V, depending on the layer, so only the mean of many is a prediction. A state's shares are as the DFT code divides it among the atoms, and another division would give other shares.", "zero_of_the_shifts": "The blank only adds HfO₂ to HfO₂, which should shift nothing, yet its vacuum step lies 0.26 ± 0.05 V from that of the stack with no layer, for an unknown cause. So the zero of these shifts is unsure by about that much, and those from the blank were mostly more negative than the measured ones.", "threshold_shift_of_all_cells_V": {"mean": -0.968, "standard_error": 0.074, "cells": 127, "mean_from_the_stack_with_no_layer": -0.707}, "r2SCAN": {"vacuum_step_hafnia_less_silica_eV": -0.877, "slab_gap_eV": 2.555, "highest_filled_state_shares": {"Si": 0.0, "O": 0.94, "Hf": 0.04, "Po": 0.0, "Ca": 0.02}, "lowest_empty_state_shares": {"Si": 0.02, "O": 0.46, "Hf": 0.01, "Po": 0.49, "Ca": 0.01}, "threshold_shift_V": -0.728, "largest_force_left_eV_per_angstrom": 0.06, "dopants": {"Ca": {"effective_coordination_number": 4.93, "oxygen_bond_angstrom": 2.294, "share_of_its_oxygens_on_Si": 0.18, "share_of_its_oxygens_on_Hf": 0.76}, "Po": {"effective_coordination_number": 3.3, "oxygen_bond_angstrom": 2.033, "share_of_its_oxygens_on_Si": 0.64, "share_of_its_oxygens_on_Hf": 0.14}}, "Si_O_Si_bridges": 41, "oxygens_on_one_Si": 14, "O_O_bonds": 0}, "structure_from_the_learned_potentials": {"cell_angstrom": [10.5, 10.5, 29.0], "elements": "Si Si O O Si O O Si O Si Si Si O O O O Si Si O O O O Si O O O O O Si O Si O O O O O Si O Si O Si O O O O O O O O O Si O Si Si Si Si O Si O O O O O Si Si O O O O O O Si O Hf O Hf O O O O O O O O O Hf O Hf Hf O O O O O O Hf Hf O Hf Hf O O O O O O Hf Hf O Hf Hf Hf O O Hf O Hf O O Hf O Hf O O Hf Hf O Hf O O O O O O Hf O O O O Hf O Hf O O Po O Po Po O O O Ca Ca O O O Ca Ca O O O Po O O", "tags": "01100001000110100010110101011010010101101011100000010111000111101101010122212111112121121221121211112112222111212221222222221211222111221122111111111111111111111111", "positions_angstrom": [[4.136, 7.156, 6.211], [7.389, 9.442, 11.702], [7.628, 2.748, 10.996], [8.192, 3.64, 8.529], [0.783, 10.255, 5.863], [3.46, 0.611, 8.895], [5.888, 6.121, 8.43], [4.13, 4.838, 12.182], [10.328, 5.417, 7.808], [1.398, 2.364, 6.357], [1.23, 7.497, 5.782], [5.004, 6.14, 14.842], [7.509, 7.933, 11.004], [1.045, 3.868, 5.933], [3.055, 2.69, 10.206], [9.166, 0.664, 8.728], [3.33, 0.616, 7.288], [4.938, 7.411, 8.826], [5.549, 7.63, 15.139], [4.761, 0.127, 6.748], [5.289, 1.599, 11.8], [4.974, 5.722, 13.246], [5.347, 4.935, 7.408], [1.93, 8.188, 11.529], [4.253, 4.158, 8.317], [6.316, 9.46, 12.934], [7.31, 9.97, 6.964], [1.491, 6.486, 9.638], [8.761, 6.85, 10.823], [4.71, 5.647, 6.092], [8.574, 3.711, 10.081], [0.608, 2.029, 7.738], [0.932, 1.259, 5.228], [1.034, 0.876, 10.022], [3.703, 7.352, 7.77], [4.942, 4.378, 10.864], [5.804, 9.42, 7.032], [5.655, 2.238, 9.418], [8.592, 8.79, 16.89], [8.168, 1.87, 6.583], [10.412, 1.649, 9.152], [9.794, 10.191, 6.459], [6.024, 2.642, 13.839], [7.06, 0.137, 10.645], [2.797, 5.664, 11.773], [0.265, 6.257, 5.339], [1.03, 7.616, 7.412], [5.348, 8.243, 5.964], [2.071, 10.156, 6.881], [5.714, 8.797, 8.536], [7.937, 3.423, 6.956], [10.022, 2.945, 10.065], [8.584, 0.428, 7.206], [2.638, 1.103, 10.189], [4.459, 3.335, 9.686], [2.582, 6.928, 10.745], [6.418, 3.913, 6.779], [10.377, 4.962, 6.246], [2.784, 7.264, 5.354], [4.113, 7.292, 10.233], [9.686, 9.124, 18.131], [8.462, 5.25, 10.583], [3.666, 3.43, 12.949], [0.256, 6.779, 8.577], [6.469, 1.651, 10.709], [8.859, 9.702, 12.424], [2.973, 2.084, 6.658], [9.54, 7.364, 9.461], [0.846, 8.879, 5.012], [4.593, 5.709, 18.352], [8.918, 4.305, 6.001], [4.622, 2.086, 13.165], [3.538, 0.285, 23.924], [10.158, 7.282, 22.461], [6.024, 2.033, 22.16], [8.471, 5.482, 19.855], [6.022, 5.532, 22.168], [7.217, 5.666, 18.198], [0.882, 0.491, 16.521], [1.897, 2.095, 18.3], [3.429, 3.236, 15.788], [9.06, 7.4, 16.228], [0.773, 9.031, 22.168], [0.625, 4.102, 16.373], [0.77, 5.533, 22.174], [0.766, 7.231, 18.751], [9.868, 0.228, 20.246], [2.245, 2.033, 23.552], [5.808, 0.284, 18.364], [8.786, 3.781, 23.929], [8.747, 2.038, 21.965], [7.475, 3.727, 20.04], [0.533, 8.441, 14.153], [3.5, 2.04, 21.968], [9.923, 7.366, 20.274], [10.158, 3.782, 22.458], [0.734, 0.323, 18.494], [7.18, 1.835, 17.999], [0.716, 3.808, 18.618], [8.455, 1.992, 19.753], [6.023, 9.032, 22.165], [8.142, 3.224, 15.563], [7.312, 0.172, 19.862], [3.498, 9.03, 21.972], [3.536, 3.782, 23.927], [8.744, 5.532, 21.972], [2.244, 5.531, 23.557], [3.278, 9.047, 19.857], [3.373, 8.846, 13.985], [8.486, 9.051, 19.904], [2.244, 9.031, 23.556], [5.161, 9.535, 14.548], [8.786, 0.285, 23.919], [8.785, 7.282, 23.931], [7.493, 9.031, 23.553], [2.119, 3.804, 20.079], [10.161, 0.283, 22.452], [6.345, 3.781, 23.978], [3.495, 5.532, 21.971], [7.495, 2.033, 23.549], [3.535, 7.282, 23.925], [4.911, 0.283, 22.454], [6.348, 0.284, 23.978], [1.095, 3.781, 23.984], [3.292, 5.515, 19.863], [7.493, 5.531, 23.555], [6.11, 5.114, 15.534], [3.283, 2.043, 19.863], [1.098, 0.283, 23.979], [1.095, 7.284, 23.988], [6.345, 7.283, 23.981], [4.696, 8.954, 18.383], [3.985, 0.923, 14.063], [4.671, 0.276, 20.265], [4.907, 3.782, 22.453], [8.747, 9.028, 21.97], [4.568, 3.77, 20.359], [4.673, 7.286, 20.358], [0.773, 2.034, 22.165], [4.908, 7.28, 22.455], [4.501, 1.836, 18.226], [5.872, 7.22, 18.686], [9.864, 5.535, 18.377], [7.358, 7.333, 20.109], [6.176, 3.011, 15.783], [3.474, 6.023, 15.44], [1.92, 9.662, 12.898], [2.129, 4.491, 15.042], [9.594, 6.875, 12.221], [8.486, 9.853, 15.687], [5.39, 0.125, 16.242], [8.657, 5.276, 16.473], [9.382, 1.408, 16.117], [1.857, 5.592, 18.324], [2.16, 0.287, 20.013], [9.855, 2.068, 18.287], [3.061, 1.149, 16.389], [5.832, 3.815, 18.628], [7.256, 8.788, 17.878], [9.952, 3.781, 20.28], [3.064, 0.29, 11.496], [9.117, 8.168, 13.85], [2.147, 7.27, 20.193], [1.777, 8.95, 18.346]]}, "structure_after_r2SCAN": {"cell_angstrom": [10.5, 10.5, 29.0], "elements": "Si Si O O Si O O Si O Si Si Si O O O O Si Si O O O O Si O O O O O Si O Si O O O O O Si O Si O Si O O O O O O O O O Si O Si Si Si Si O Si O O O O O Si Si O O O O O O Si O Hf O Hf O O O O O O O O O Hf O Hf Hf O O O O O O Hf Hf O Hf Hf O O O O O O Hf Hf O Hf Hf Hf O O Hf O Hf O O Hf O Hf O O Hf Hf O Hf O O O O O O Hf O O O O Hf O Hf O O Po O Po Po O O O Ca Ca O O O Ca Ca O O O Po O O", "tags": "01100001000110100010110101011010010101101011100000010111000111101101010122212111112121121221121211112112222111212221222222221211222111221122111111111111111111111111", "positions_angstrom": [[4.136, 7.156, 6.211], [7.524, 9.467, 11.666], [7.639, 2.757, 10.981], [8.192, 3.64, 8.529], [0.783, 10.255, 5.863], [3.46, 0.611, 8.895], [5.888, 6.121, 8.43], [4.217, 4.795, 12.169], [10.328, 5.417, 7.808], [1.398, 2.364, 6.357], [1.23, 7.497, 5.782], [5.236, 6.054, 14.801], [7.552, 7.943, 10.998], [1.045, 3.868, 5.933], [3.08, 2.679, 10.212], [9.166, 0.664, 8.728], [3.33, 0.616, 7.288], [4.938, 7.411, 8.826], [5.798, 7.541, 15.058], [4.761, 0.127, 6.748], [5.342, 1.568, 11.775], [5.102, 5.671, 13.201], [5.347, 4.935, 7.408], [1.996, 8.156, 11.556], [4.253, 4.158, 8.317], [6.509, 9.497, 12.942], [7.31, 9.97, 6.964], [1.49, 6.471, 9.655], [8.791, 6.852, 10.819], [4.71, 5.647, 6.092], [8.592, 3.716, 10.073], [0.608, 2.029, 7.738], [0.932, 1.259, 5.228], [1.042, 0.876, 10.024], [3.703, 7.352, 7.77], [5.002, 4.337, 10.839], [5.804, 9.42, 7.032], [5.674, 2.211, 9.387], [8.97, 8.613, 16.865], [8.168, 1.87, 6.583], [10.421, 1.642, 9.152], [9.794, 10.191, 6.459], [6.216, 2.543, 13.821], [7.128, 0.138, 10.608], [2.867, 5.61, 11.779], [0.265, 6.257, 5.339], [1.03, 7.616, 7.412], [5.348, 8.243, 5.964], [2.071, 10.156, 6.881], [5.714, 8.797, 8.536], [7.937, 3.423, 6.956], [10.034, 2.945, 10.06], [8.584, 0.428, 7.206], [2.647, 1.091, 10.201], [4.48, 3.308, 9.668], [2.605, 6.886, 10.759], [6.418, 3.913, 6.779], [10.377, 4.962, 6.246], [2.784, 7.264, 5.354], [4.128, 7.265, 10.231], [10.096, 8.822, 18.093], [8.492, 5.252, 10.576], [3.818, 3.385, 12.987], [0.256, 6.779, 8.577], [6.508, 1.638, 10.676], [9.01, 9.707, 12.335], [2.973, 2.084, 6.658], [9.547, 7.376, 9.451], [0.846, 8.879, 5.012], [5.026, 5.488, 18.338], [8.918, 4.305, 6.001], [4.78, 2.03, 13.19], [3.969, 0.067, 23.922], [10.588, 7.064, 22.459], [6.455, 1.815, 22.159], [8.896, 5.273, 19.855], [6.452, 5.314, 22.166], [7.647, 5.438, 18.176], [1.256, 0.308, 16.531], [2.296, 1.885, 18.326], [3.799, 3.14, 15.834], [9.273, 7.243, 16.067], [1.203, 8.813, 22.167], [0.953, 3.845, 16.391], [1.201, 5.315, 22.172], [1.203, 7.024, 18.777], [10.291, -0.009, 20.22], [2.676, 1.816, 23.551], [6.213, 0.085, 18.359], [9.217, 3.564, 23.928], [9.178, 1.82, 21.963], [7.906, 3.513, 20.052], [0.64, 8.39, 14.085], [3.931, 1.822, 21.967], [10.349, 7.155, 20.282], [10.588, 3.565, 22.456], [1.147, 0.107, 18.511], [7.58, 1.634, 18.003], [1.127, 3.602, 18.647], [8.853, 1.765, 19.765], [6.453, 8.814, 22.164], [8.441, 3.116, 15.507], [7.732, -0.057, 19.856], [3.929, 8.813, 21.97], [3.966, 3.564, 23.925], [9.175, 5.314, 21.971], [2.674, 5.313, 23.556], [3.705, 8.837, 19.861], [3.559, 8.733, 13.944], [8.908, 8.822, 19.91], [2.674, 8.813, 23.554], [5.341, 9.441, 14.528], [9.217, 0.067, 23.918], [9.216, 7.064, 23.929], [7.923, 8.813, 23.552], [2.537, 3.602, 20.089], [10.591, 0.065, 22.45], [6.776, 3.563, 23.977], [3.926, 5.314, 21.969], [7.925, 1.816, 23.548], [3.966, 7.064, 23.924], [5.341, 0.065, 22.453], [6.778, 0.066, 23.977], [1.526, 3.563, 23.983], [3.728, 5.295, 19.857], [7.923, 5.313, 23.554], [6.367, 5.015, 15.416], [3.704, 1.841, 19.872], [1.528, 0.066, 23.977], [1.526, 7.067, 23.987], [6.775, 7.065, 23.98], [5.112, 8.736, 18.382], [4.157, 0.849, 14.077], [5.101, 0.068, 20.247], [5.338, 3.564, 22.452], [9.177, 8.811, 21.969], [4.988, 3.554, 20.352], [5.103, 7.066, 20.345], [1.203, 1.816, 22.164], [5.338, 7.062, 22.453], [4.907, 1.643, 18.223], [6.287, 7.007, 18.676], [10.292, 5.361, 18.37], [7.779, 7.116, 20.089], [6.494, 2.974, 15.719], [3.743, 5.916, 15.481], [2.073, 9.581, 12.956], [2.458, 4.347, 15.123], [9.624, 6.879, 12.206], [8.892, 9.763, 15.73], [5.662, -0.057, 16.218], [9.112, 5.105, 16.475], [9.778, 1.339, 16.156], [2.286, 5.374, 18.302], [2.584, 0.075, 20.017], [10.258, 1.867, 18.31], [3.424, 1.028, 16.436], [6.278, 3.586, 18.643], [7.644, 8.61, 17.854], [10.374, 3.595, 20.277], [3.069, 0.295, 11.51], [9.223, 8.203, 13.812], [2.579, 7.051, 20.198], [2.196, 8.745, 18.352]]}, "run_times": ["melt and quench of 2 cells with the learned potential PET-MAD, 64 runs (164 atoms): 1,978 to 8,835 s each on 4 vCPUs (AMD EPYC, Intel Xeon).", "r²SCAN relaxation, 127 runs (164 atoms): 495 to 2,556 s each on 16 vCPUs (AMD EPYC, Intel Xeon).", "HSE06 single point, 4 runs (164 atoms): 1,406 to 2,789 s each on 16 vCPUs (Intel Xeon)."]}